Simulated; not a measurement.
{"conductor": "Cu (fcc)", "boundary": "Σ19 (331)[1-10] symmetric tilt boundary", "disorientation_deg": 26.5, "guest": "Cl", "series": ["The resistance that guests add to the Σ19 (331)[1-10] symmetric tilt boundary of Cu (fcc)", "The resistance that Cl adds to conductors' grain boundaries"], "method": "Landauer transmission at zero bias between two semi-infinite perfect crystals, from plane-wave PAW DFT in our DFT code, in r²SCAN, PBEsol and LAK (the meta-GGA of Lebeda, Aschebrock and Kümmel), all on one structure. The junction's potential comes from a slab of 130 atoms, with about 15 Å or more of each crystal, k-points that span 38 Å or more, a Gaussian smearing of 0.1 eV and no search for lower electronic states. Each crystal's potential comes from a bulk run of its own. The plane waves fade out smoothly around 450 eV in r²SCAN, 390 eV in PBEsol and 570 eV in LAK. The conductance per area, G, is averaged over the electrons' energies at 300 K, with the atoms at rest, and is summed over 457 inequivalent k-points in r²SCAN, which the program refined. With G₁ and G₂ the perfect crystals' ballistic conductances, the specific resistance is 1/G − (1/G₁ + 1/G₂)/2, a formula that takes the arriving electrons' directions to be randomised. 1 fΩ m² is 10⁻¹⁵ Ω m². Those sizes and methods are of the cell with 3.59 guests per nm². The clean boundary has the same cutoffs, in its own repeat.", "structure_found_by": "The clean boundary is flat, ordered and at 0 K. 4,883 trials on interatomic potentials, ranked by the learned potential PET-MAD, proposed its forms. r²SCAN relaxed the best in a periodic bicrystal, whose boundaries are about 12 Å apart, and this is the lowest that ended soundly, or the simplest that ties with it. It was then set between two perfect crystals at r²SCAN's lattice, which were held at the offset of that bicrystal's grains, and r²SCAN relaxed the 24 Å between them again, in a slab with about 7 Å or more of each. At 0.9 guests per nm², a learned potential proposed the guest's sites, r²SCAN relaxed 8 of them, and the lowest sound one was taken. Each denser cell starts from that site in a smaller repeat, with no new search, so it needn't be the lowest form at its coverage, and whether it would form wasn't calculated. Every cell was relaxed as a bicrystal with guests at one of its two boundaries, whose grains could part and slide, and then between perfect crystals as the clean one was. The guests are an ordered array, and not a random one. The dilute guest had no moment over 0.1 μB, so no cell has spin.", "tests": "On 15 ordered grain boundaries in 11 conductors, 25 Å of each crystal in the slab changed the resistance by at most 0.5%. Relaxing a region about 10 Å thicker around each of those boundaries changed its resistance by at most 2%. As a second code, SIESTA with TBtrans repeated 200 of our smaller ordered boundaries in PBEsol, on the same structures and by the same formula. Of those, 95 had a guest, and 183 were drawn at random. It gave no result on 2 more. Our DFT code's whole resistance differed from SIESTA's by a median 1.3%, and by at most 20%. In seven null tests, in which the guest was the host's own atom in a shaken supercell, the resistance came within 1.5% of the clean boundary's, and our margin for a real change is twice that. Without the refined run, what the guests add in the main method moved by a median 0.2% of the clean boundary's resistance, and by at most 3%, in 51 cells of 19 cases. A null test at copper's coherent twin was then 3.6% off, so without that run the margin is 7% at a boundary that reflects under a tenth.", "lab_check": "We found no usable measurement of what a known amount of an impurity adds to a boundary's resistance. On elemental metals' clean boundaries this method missed its lab check, as in earlier studies, since real polycrystals resisted up to several times as much.", "the_dilute_site": {"about": "In r²SCAN, PBEsol and RPBE, on r²SCAN's structures, scaled to each method's lattice, at a fixed length and at 0 K. A negative energy favours the boundary over the guest's lowest site in the bulk. In 20 tests, twice the area moved such an energy by about 0.04 eV on average (3 to 6% of the mean size), and by 0.2 eV at most. The lab check above isn't of these energies.", "sort": "in place of Cu", "distance_from_the_boundary's_plane_A": 0.06, "segregation_energy_eV": {"r²SCAN": -1.02, "PBEsol": -0.91, "RPBE": -0.87}}, "by_coverage": [{"guests_per_nm2": 0.9, "guests'_spacing_along_their_rows_and_between_those_A": [10.1, 11.0], "doubts": ["Some of these results are doubtful; see the notes after them."], "results": {"r²SCAN": {"specific_resistance_fOhm_m2": 0.376, "conductance_per_fOhm_m2": 0.8057, "perfect_crystal's_ballistic_conductance_per_fOhm_m2": 1.16, "percent_of_channels_reflected": 30.3, "program's_estimate_of_the_k_sum's_error_in_the_conductance_percent": 0.5}, "PBEsol": {"specific_resistance_fOhm_m2": 0.369, "conductance_per_fOhm_m2": 0.8107, "perfect_crystal's_ballistic_conductance_per_fOhm_m2": 1.16, "percent_of_channels_reflected": 29.9, "program's_estimate_of_the_k_sum's_error_in_the_conductance_percent": 0.5}, "LAK": {"specific_resistance_fOhm_m2": 0.389, "conductance_per_fOhm_m2": 0.7966, "perfect_crystal's_ballistic_conductance_per_fOhm_m2": 1.15, "percent_of_channels_reflected": 31.0, "program's_estimate_of_the_k_sum's_error_in_the_conductance_percent": 0.5}}, "clean_boundary's_specific_resistance_fOhm_m2": {"r²SCAN": 0.255, "PBEsol": 0.252, "LAK": 0.264}, "added_resistance_fOhm_m2": {"r²SCAN": 0.122, "PBEsol": 0.117, "LAK": 0.125}, "added_as_percent_of_the_clean": {"r²SCAN": 48, "PBEsol": 47, "LAK": 47}, "agreement": "All 3 methods with a value have it raise the resistance, by 47% to 48%.", "in_r²SCAN": {"guest's_neighbours_within_1.25_times_its_shortest_bonds_A": {"Cu": [2.27, 2.42, 2.42, 2.65, 2.65, 2.85, 2.92]}, "widening_over_the_clean_boundary_A": 0.09, "grains'_slide_from_the_start_A": 0.01, "largest_change_in_a_distance_under_3.5_A_from_the_start_A": 0.03, "guest's_Bader_charge_e": -0.59}, "notes_on_the_results": {"doubts": ["In r²SCAN and PBEsol and LAK this cell or the clean one lacks the second, refined self-consistent run, so their difference is less sure."]}}, {"guests_per_nm2": 3.59, "guests'_spacing_along_their_rows_and_between_those_A": [2.5, 11.0], "doubts": ["Some of these results are doubtful; see the notes after them."], "results": {"r²SCAN": {"specific_resistance_fOhm_m2": 0.564, "conductance_per_fOhm_m2": 0.7002, "perfect_crystal's_ballistic_conductance_per_fOhm_m2": 1.16, "percent_of_channels_reflected": 39.5, "program's_estimate_of_the_k_sum's_error_in_the_conductance_percent": 0.4}, "PBEsol": {"specific_resistance_fOhm_m2": 0.538, "conductance_per_fOhm_m2": 0.7134, "perfect_crystal's_ballistic_conductance_per_fOhm_m2": 1.16, "percent_of_channels_reflected": 38.4, "program's_estimate_of_the_k_sum's_error_in_the_conductance_percent": 0.4}, "LAK": {"specific_resistance_fOhm_m2": 0.589, "conductance_per_fOhm_m2": 0.6879, "perfect_crystal's_ballistic_conductance_per_fOhm_m2": 1.16, "percent_of_channels_reflected": 40.5, "program's_estimate_of_the_k_sum's_error_in_the_conductance_percent": 0.4}}, "clean_boundary's_specific_resistance_fOhm_m2": {"r²SCAN": 0.255, "PBEsol": 0.252, "LAK": 0.264}, "added_resistance_fOhm_m2": {"r²SCAN": 0.31, "PBEsol": 0.286, "LAK": 0.325}, "added_as_percent_of_the_clean": {"r²SCAN": 122, "PBEsol": 114, "LAK": 123}, "agreement": "All 3 methods with a value have it raise the resistance, by 114% to 123%.", "in_r²SCAN": {"guest's_neighbours_within_1.25_times_its_shortest_bonds_A": {"Cu": [2.35, 2.36, 2.44, 2.44], "Cl": [2.53, 2.53]}, "widening_over_the_clean_boundary_A": 0.32, "grains'_slide_from_the_start_A": 0.94, "largest_change_in_a_distance_under_3.5_A_from_the_start_A": 1.14, "guest's_Bader_charge_e": -0.52}, "notes_on_the_results": {"doubts": ["From its start at the searched site the grains slid by 0.9 Å, and neighbours' distances changed by up to 1.1 Å. So the boundary has changed its form, and the added resistance includes that.", "In r²SCAN and PBEsol and LAK this cell or the clean one lacks the second, refined self-consistent run, so their difference is less sure."]}}], "the_boundary": {"about": "In r²SCAN, for the clean boundary in the periodic bicrystal. A bond joins atoms within 3.05 Å. An atom is disturbed if its neighbours lie, as a root mean square, over a tenth of the shortest bond from their places in either grain.", "lattice_constants_A": [3.576, 3.576, 3.576], "energy_J_m2": 0.893, "excess_volume_A3_per_A2": 0.22, "repeat's_area_A2": 27.9, "the_boundary's_plane_is": "a glide plane", "disturbed_atoms_per_nm2": 43.1, "net_bonds_missing_per_nm2": 21.5, "shortest_distances_A": {"bicrystal": {"Cu–Cu": 2.39}, "bulk": {"Cu–Cu": 2.53}}}, "structure_at_3.59_guests_per_nm2": {"guest's_place_among_the_atoms_between_counted_from_0": 28, "repeat_in_the_plane_A": [[2.5284, 0.0, 0.0], [0.0, 11.0209, 0.0]], "lower_crystal": {"fills_the_heights_below_A": -0.302, "vectors_A": [[-2.5284, 0.0, 0.0], [-1.2642, -5.5105, 0.0], [1.2642, 2.0302, 0.8203]], "atoms_A": [["Cu", 0.0, 2.764, 5.85]]}, "atoms_between_A": [["Cu", 1.264, 10.595, 0.108], ["Cu", 0.0, 5.092, 0.106], ["Cu", 0.0, 1.611, 0.926], ["Cu", 1.264, 7.119, 0.93], ["Cu", 1.264, 3.652, 1.74], ["Cu", 0.0, 9.144, 1.753], ["Cu", 0.0, 5.681, 2.576], ["Cu", 1.264, 0.161, 2.562], ["Cu", 1.264, 7.694, 3.409], ["Cu", 0.0, 2.214, 3.375], ["Cu", 0.0, 9.724, 4.208], ["Cu", 1.264, 4.246, 4.207], ["Cu", 1.265, 0.767, 4.991], ["Cu", 0.0, 6.254, 5.07], ["Cu", 0.0, 2.82, 5.834], ["Cu", 1.264, 8.262, 5.883], ["Cu", 0.0, 10.326, 6.616], ["Cu", 1.265, 4.825, 6.708], ["Cu", 1.265, 1.358, 7.406], ["Cu", 0.0, 6.803, 7.592], ["Cu", 0.0, 3.408, 8.341], ["Cu", 1.265, 8.917, 8.298], ["Cu", 0.0, 10.917, 9.036], ["Cu", 1.265, 5.321, 9.307], ["Cu", 1.265, 1.859, 9.784], ["Cu", 0.0, 7.6, 9.919], ["Cu", 1.265, 9.828, 10.838], ["Cu", 0.001, 3.561, 11.053], ["Cl", 1.265, 6.938, 11.903], ["Cu", 1.265, 1.333, 12.069], ["Cu", 1.265, 4.808, 12.885], ["Cu", 0.001, 10.387, 12.915], ["Cu", 0.001, 2.831, 13.631], ["Cu", 1.265, 8.382, 13.773], ["Cu", 1.265, 0.829, 14.542], ["Cu", 0.001, 6.289, 14.622], ["Cu", 1.265, 4.259, 15.336], ["Cu", 0.001, 9.81, 15.371], ["Cu", 0.001, 2.255, 16.166], ["Cu", 1.265, 7.772, 16.195], ["Cu", 0.001, 5.718, 17.026], ["Cu", 1.265, 0.231, 17.004], ["Cu", 1.265, 3.695, 17.815], ["Cu", 0.001, 9.224, 17.836], ["Cu", 1.265, 7.19, 18.645], ["Cu", 0.001, 1.676, 18.64], ["Cu", 0.001, 5.15, 19.468], ["Cu", 1.265, 10.671, 19.469], ["Cu", 1.265, 3.124, 20.284], ["Cu", 0.001, 8.639, 20.29], ["Cu", 0.001, 1.097, 21.106], ["Cu", 1.265, 6.605, 21.105], ["Cu", 1.265, 10.089, 21.931], ["Cu", 0.001, 4.576, 21.929], ["Cu", 0.001, 8.056, 22.749], ["Cu", 1.265, 2.546, 22.748], ["Cu", 1.265, 6.028, 23.569], ["Cu", 0.001, 0.519, 23.569]], "upper_crystal": {"fills_the_heights_above_A": 23.978, "vectors_A": [[2.5284, 0.0, 0.0], [1.2642, 5.5105, 0.0], [-1.2642, -2.0302, 0.8203]], "atoms_A": [["Cu", 0.001, 9.218, 17.826]]}}, "run_times": ["r²SCAN relaxation between two leads, in our DFT code (94 atoms): 16 s on one H200.", "r²SCAN relaxation of a bicrystal and its third vector, in our DFT code (224 atoms): 21 s on one H100.", "r²SCAN relaxation of a bicrystal and its third vector, in our DFT code (224 atoms): 126 s on 32 vCPUs (AMD EPYC 9755).", "r²SCAN relaxation between two leads, in our DFT code, in which at least one calculation stopped for want of memory: 451 s on 32 vCPUs (AMD EPYC).", "r²SCAN relaxation between two leads, in our DFT code (376 atoms): 57 s on one H100.", "r²SCAN transmission in our DFT code, 2 runs (130 to 520 atoms): 80 to 740 s each on one H100.", "PBEsol transmission in our DFT code, 2 runs (130 to 520 atoms): 70 to 642 s each on one H100.", "LAK transmission in our DFT code, 2 runs (130 to 520 atoms): 85 to 2,114 s each on one H100.", "r²SCAN transmission in our DFT code (130 atoms): 806 s on 32 vCPUs (Intel Xeon).", "PBEsol transmission in our DFT code (130 atoms): 393 s on 32 vCPUs (AMD EPYC).", "LAK transmission in our DFT code (130 atoms): 1,317 s on 32 vCPUs (Intel Xeon).", "r²SCAN relaxation of a bicrystal and its third vector, in our DFT code, 2 runs (56 atoms): 52 to 329 s each on 16 vCPUs (AMD EPYC 9755, Intel Xeon).", "r²SCAN relaxation between two leads, in our DFT code (94 atoms): 270 s on 32 vCPUs (AMD EPYC 9755)."]}